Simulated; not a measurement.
{"film": "amorphous Al₂O₃", "guest": "Li", "method": "Plane-wave PAW DFT in our DFT code, at Γ, in fixed periodic cells with one added atom of the guest. Many starts were proposed by a learned potential, and r²SCAN found every structure here, with a cutoff of 330 eV, coarse grids and a held total spin. Energies are single points at those structures, with a free spin and the program's search for lower electronic states, in r²SCAN, r²SCAN+rVV10 and PBEsol at 570 eV, and in HSE06 and DD-PBE0 at 510 eV. (The cutoffs are smooth, and the program's warnings quote their upper ends, 10% higher.) Another method may prefer another site, spin or path than r²SCAN's. DD-PBE0 is PBE0 with 1/ε∞ of exact exchange, here 0.36. A full shell with a wide gap was tested for a magnetic state only in r²SCAN. There is no spin–orbit coupling, and no thermal or zero-point term. A cell's highest filled and lowest empty Kohn–Sham levels are given where they lie at the guest, shifted for its images, which can put them outside the gap.", "cells": "The film is modelled by 6 periodic cells, with no surface, which were chosen from 8 for a low energy and a wide gap. First the learned potential PET-MAD-S 1.6 quenched them from the melt at a median rate of about 60 K/ps, with springs to keep hot anions from pairing. r²SCAN, in an earlier build of our DFT code, then aged each by keeping whichever of over 100 local disturbances lowered it, and r²SCAN+rVV10 relaxed it to zero stress. This record uses 4 of them.", "check_against_measurements": "We found no measured energy of solution or charge level to check these against. Ten ions' bonds in silica, two silicate glasses and As₂Se₃ were a mean of 3.7% from those in X-ray absorption, and mostly too long, which missed our mark of 3%. The measured ions have compensating charges nearby, which these lack, and six are in a glass of another composition.", "known_errors": "Cells scatter by a median 0.14 eV, and in 10 trials another seed's first search moved the stablest energy by a mean of 0.15 eV (each about 6% of a typical one), and at worst by 0.65 eV. In cells four times as large, 9 energies at charge +1 moved by a mean of 0.02 eV (about 1%), 16 at +2 by 0.10 eV (2%), and 10 at higher charges by 0.25 eV (5%), and at worst by 0.53 eV. About a tenth of charged sites have a potential that is centred away from the guest, and can be further off. VASP's r²SCAN, at the same structures, differed from 21 energies of solution by a mean of 0.04 eV (1.5%). A search twice as hard found a site over 0.1 eV lower for 16 of 81 charges, and ended that much higher for 3. Real films have rarer and deeper sites, and other defects, than a few small cells do, and their density may differ.", "film_alone": {"atoms_in_a_cell": {"Al": 44, "O": 66}, "density_g_per_cm3": 3.18, "r²SCAN_permittivity_at_Γ_as_a_median_of_three_cells": {"static": 7.99, "optical": 2.79}, "gap_at_Γ_eV": {"r²SCAN": 4.46, "r²SCAN+rVV10": 4.38, "PBEsol": 3.7, "HSE06": 5.53, "DD-PBE0": 7.41}}, "definitions": "An energy of solution is that of moving one atom from its own crystal (bcc Li, relaxed in each semilocal method on a dense mesh), or from the vacuum, to the lowest site found in a cell. Any electrons go to or from the middle of that method's gap. A real contact sets another Fermi level, and each eV higher adds the charge × 1 eV, so a negative energy needn't mean that the metal dissolves. A charge is the whole cell's, and needn't be the guest's oxidation state. Its images are corrected by Kumagai and Oba's scheme. Charges from 0 to +1 were tried. A learned potential relaxed over 100 starts in a cell, in its voids and its bonds, and at each charge r²SCAN relaxed the lowest few and some others. The guest replaces no atom, so a slow reaction with the film could end lower. A charge has values only if r²SCAN leaves no loose electron, hole or spin in the film in at least half of the cells, though the film's own bonds may take up or give a pair of electrons. A level under 0 or over the gap lies in a band. Two of the film's atoms count as bonded up to 0.33 Å over their covalent radii's sum, unless both are Si, Ge, B or P and they share two or more N, O or C neighbours. A bond is listed as broken or made only if their distance also changes by over 0.5 Å, and a metal's contacts with metals, Si or Ge aren't listed.", "stablest_charge_at_mid-gap": {"r²SCAN": "+1", "r²SCAN+rVV10": "+1", "PBEsol": "+1", "HSE06": "+1", "DD-PBE0": "+1"}, "its_mean_energy_of_solution_eV": {"from_its_crystal": {"r²SCAN": -2.13, "r²SCAN+rVV10": -2.22, "PBEsol": -2.15}, "from_the_free_atom": {"r²SCAN": -3.7, "r²SCAN+rVV10": -3.84, "PBEsol": -3.83, "HSE06": -3.93, "DD-PBE0": -4.15}}, "references'_moments_μB": {"the_free_atom": 1.0}, "methods_agree_on": {"the_sign_from_its_crystal": true, "the_sign_from_the_free_atom": true}, "by_charge": {"+1": {"mean_from_its_crystal_eV": {"r²SCAN": -2.13, "r²SCAN+rVV10": -2.22, "PBEsol": -2.15}, "mean_from_the_free_atom_eV": {"r²SCAN": -3.7, "r²SCAN+rVV10": -3.84, "PBEsol": -3.83, "HSE06": -3.93, "DD-PBE0": -4.15}, "r²SCAN_lowest_sites": {"cell 1": {"from_its_crystal_eV": -2.16, "charge_correction_in_that_eV": 0.17, "film's_bonds_changed": {"broken": {"Al–O": 4}, "made": {"Al–O": 2}}, "neighbours_Å": "O 1.83, O 1.95, O 1.97", "guest's_Bader_charge_e": 0.9, "cell's_moment_μB": 0, "atoms_within_3.6_Å_of_the_guest_xyz": "O 1.04 -1.11 1.03; O 0.49 1.57 -1.04; O -1.80 0.56 -0.55; O 1.93 -0.55 -1.58; Al -1.14 1.66 -1.72; Al 2.55 -1.11 0.09; Al -2.62 0.78 0.93; O -1.83 -0.09 2.27; O 3.03 0.68 0.22; Al 2.30 1.24 -1.73; Al 0.43 -2.49 1.85; Al 0.95 3.00 -0.10; O -2.38 -2.42 0.04; O 1.57 2.66 1.48; Al 1.49 -1.86 -2.59; O 0.51 -3.03 -1.78; Al -2.70 -1.62 1.68"}, "cell 2": {"from_its_crystal_eV": -1.92, "charge_correction_in_that_eV": 0.21, "film's_bonds_changed": {"broken": {"Al–O": 1}, "made": {"Al–O": 1}}, "neighbours_Å": "O 1.81, O 1.83, O 1.94, O 2.17", "guest's_Bader_charge_e": 0.89, "cell's_moment_μB": 0, "atoms_within_3.6_Å_of_the_guest_xyz": "O 0.13 -0.41 -1.76; O 1.72 -0.30 0.54; O -1.57 0.14 1.13; O -0.46 -2.12 0.20; O 0.60 1.64 1.93; Al 0.20 -2.20 -1.52; Al -1.84 -1.60 1.12; Al 1.36 -2.18 1.01; Al -1.21 1.70 1.87; Al 2.69 0.81 -0.38; Al 1.74 0.30 2.26; O 0.90 -1.28 2.55; Al -3.01 0.56 -0.05; O 2.11 1.10 -1.96; O -0.73 1.98 -2.25; Al -1.13 0.27 -2.90; O 1.80 -2.53 -0.78; Al 1.58 -0.39 -2.96; O -2.86 0.36 -1.85; O -3.17 -1.31 -0.03; O -2.59 2.25 0.69"}, "cell 3": {"from_its_crystal_eV": -2.3, "charge_correction_in_that_eV": 0.22, "film's_bonds_changed": "none", "neighbours_Å": "O 2.00, O 2.07, O 2.27, O 2.30, O 2.35, O 2.42", "guest's_Bader_charge_e": 0.91, "cell's_moment_μB": 0, "highest_filled_level": {"over_the_film's_valence_edge_eV": -0.71, "share_on_the_guest": 0.01}, "atoms_within_3.6_Å_of_the_guest_xyz": "O -0.02 -1.79 0.90; O -0.17 2.03 0.39; O 0.73 -1.44 -1.59; O -2.08 -0.16 0.97; O 2.12 0.80 -0.64; O -1.80 -0.35 -1.59; O 1.29 0.01 2.27; Al -1.82 1.67 0.92; Al 2.56 0.36 1.08; Al 2.19 -0.50 -1.86; Al 0.24 -2.92 -0.49; Al -0.77 -1.43 -2.55; Al -1.70 -1.94 1.65; Al 0.66 -1.63 2.66; Al -3.05 -0.94 -0.40; O -2.50 2.14 -0.74; Al -2.30 1.21 -2.18; Al 0.85 3.05 1.31; O 3.13 -1.24 0.66; O 0.76 2.31 -2.47; O -1.35 1.78 2.70; Al 0.18 1.05 3.41; Al 2.16 2.56 -1.31"}, "cell 4": {"from_its_crystal_eV": -2.14, "charge_correction_in_that_eV": 0.21, "film's_bonds_changed": "none", "neighbours_Å": "O 1.80, O 1.98, O 2.04, O 2.12, O 2.24", "guest's_Bader_charge_e": 0.89, "cell's_moment_μB": 0, "atoms_within_3.6_Å_of_the_guest_xyz": "O 0.77 0.98 1.30; O -0.05 -1.97 -0.17; O -1.39 0.89 -1.19; O 1.15 0.05 -1.78; O -1.62 -0.07 1.55; Al 0.96 -1.74 -1.69; Al -2.61 0.26 -0.04; Al -0.16 0.53 2.73; Al -0.45 0.44 -2.82; O -0.71 -1.34 -2.52; Al 1.09 2.64 0.92; Al 2.60 0.84 -1.28; Al 0.59 -2.69 1.41; Al -1.58 -2.33 -1.35; O -2.79 -1.58 -0.18; Al -1.25 2.65 -1.41; O 2.13 -1.78 1.81; O 2.27 2.36 -0.54; O -0.32 3.38 -0.08; O 2.45 -2.45 -0.88"}}}}, "charges_with_no_value": {"0": "In r²SCAN an electron lies in the film, away from the guest, in most or all of the cells."}, "run_times": ["the guest's starting places, by geometry alone, 4 runs: 6 s each on 4 vCPUs (AMD EPYC).", "relaxations with a learned potential, and not DFT, 16 runs (111 atoms): 6 to 24 s each on one shared H100.", "relaxations at each charge, in r²SCAN at the searches' cutoff, in our DFT code, 4 runs (111 atoms): 281 to 440 s each on 8 vCPUs (AMD EPYC).", "single points in r²SCAN, then r²SCAN+rVV10, then PBEsol, with the search for lower states, in our DFT code, 8 runs (110 to 111 atoms): 32 to 118 s each on 8 vCPUs (AMD EPYC, Intel Xeon).", "single points in HSE06, then DD-PBE0, with the search for lower states, in our DFT code, 8 runs (110 to 111 atoms): 12 to 23 s each on one H200.", "relaxations at each charge, in r²SCAN at the searches' cutoff, in our DFT code: 4 s on 4 vCPUs (AMD EPYC).", "relaxations of the film with the guest taken out, in r²SCAN at the searches' cutoff, in our DFT code, 4 runs (110 atoms): 32 to 101 s each on 4 vCPUs (AMD EPYC, Intel Xeon).", "single points in r²SCAN, with the search for lower states, in our DFT code, 2 runs (110 atoms): 32 to 82 s each on 8 vCPUs (AMD EPYC, Intel Xeon).", "the free atom in r²SCAN, in our DFT code (1 atoms): 29 s on 8 vCPUs (AMD EPYC).", "the free atom in r²SCAN+rVV10, in our DFT code (1 atoms): 35 s on 8 vCPUs (AMD EPYC).", "the free atom in PBEsol, in our DFT code (1 atoms): 17 s on 8 vCPUs (AMD EPYC).", "the free atom in HSE06, in our DFT code (1 atoms): 22 s on 8 vCPUs (AMD EPYC).", "the free atom in DD-PBE0, in our DFT code (1 atoms): 21 s on 8 vCPUs (AMD EPYC).", "the guest's own crystal, relaxed in r²SCAN, in our DFT code (1 atoms): 8 s on 8 vCPUs (AMD EPYC).", "the guest's own crystal, relaxed in r²SCAN+rVV10, in our DFT code (1 atoms): 10 s on 8 vCPUs (AMD EPYC).", "the guest's own crystal, relaxed in PBEsol, in our DFT code (1 atoms): 7 s on 8 vCPUs (AMD EPYC)."]}